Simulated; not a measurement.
{"formula": "La2Ti2SiO9", "space_group": "C2/m", "property": "point defect", "of": {"defect": "Si vacancy"}, "method": {"name": "r²SCAN supercell at one k-point, searched from several starting structures in PBEsol, corrected for its size, and set against HSE06's band edges", "program": "VASP 6.6.1, with our DFT code for the band edges and the permittivity, our DFT code for the search for higher spins, and pydefect 0.10.1 for the correction"}, "notes": ["Charges from +4 to −4 were calculated, in a supercell of 84 atoms whose images lie 9.6 Å apart. There, at one mean-value k-point, away from Γ, VASP relaxed 63 defect structures with PBEsol, and then, with r²SCAN, the best at each charge that the defect held. A relaxation stops, often at its first step in the second functional, once it is predicted to gain under 4 meV more in the first or 8 meV in the second, and that gain is counted. One that runs out of steps may have up to 50 meV left. The size correction (after Kumagai and Oba) uses a static permittivity of 26 to 40 by axis.", "At a charge of −2 or above, the vacancy's holes can bond the anions around it in many ways. So further starting structures brought those anions together, or moved one towards the empty site. The most promising new structures, if any, were also relaxed in r²SCAN, and count where it finds them clearly lower. A still lower one isn't ruled out.", "The remaining notes are on the crystal's structure and ground state.", "In a wide-gap oxide of Ti, V, Nb, Ta, Mo or W, the gap in r²SCAN is typically 0 to 15% below the measured edge of absorption, by our tests."], "caution": "Some of these results are doubtful; see the notes after them.", "structure": {"cell": {"a": 17.025, "b": 5.744, "c": 7.66, "beta": 111.09}, "sites": [["La", "4i", 0.1057, 0, 0.6947], ["La", "4i", 0.2114, 0, 0.3042], ["Ti", "4g", 0, 0.2412, 0], ["Ti", "4i", 0.4187, 0, 0.5523], ["Si", "4i", 0.3382, 0, 0.0208], ["O", "4h", 0, 0.2783, 0.5], ["O", "4i", 0.0242, 0, 0.1779], ["O", "4i", 0.2451, 0, 0.8695], ["O", "4i", 0.3463, 0, 0.2368], ["O", "4i", 0.4726, 0, 0.814], ["O", "8j", 0.1169, 0.2576, 0.0126], ["O", "8j", 0.1605, 0.2604, 0.4819]], "relaxed_in": "r²SCAN", "starting_structure": "a measured one from the Crystallography Open Database"}, "values": {"host_band_gap_eV": 4.25, "stable_charges": null, "transition_levels": [{"charges": "+4/+3", "above_valence_band_eV": null, "below_conduction_band_eV": null}, {"charges": "+3/+2", "above_valence_band_eV": 0.94, "below_conduction_band_eV": 3.31}, {"charges": "+2/+1", "above_valence_band_eV": 1.38, "below_conduction_band_eV": 2.88}, {"charges": "+1/0", "above_valence_band_eV": 1.63, "below_conduction_band_eV": 2.62}, {"charges": "0/-1", "above_valence_band_eV": 1.95, "below_conduction_band_eV": 2.31}, {"charges": "-1/-2", "above_valence_band_eV": null, "below_conduction_band_eV": null}, {"charges": "-2/-4", "above_valence_band_eV": null, "below_conduction_band_eV": null}], "formation_energy_with_fermi_level_at_valence_band_top_eV": {"+4": null, "+3": 0.3, "+2": 1.24, "+1": 2.61, "0": 4.24, "-1": 6.19, "-2": null, "-3": 11.47, "-4": null}, "formation_energy_with_fermi_level_in_mid_gap_eV": null, "growth_for_these_energies": {"favours_the_defect": "most", "chemical_potentials_from_elements_at_0_K_eV": {"Si": -7.1}, "in_equilibrium_with": ["O₂ gas at 1000 K and 1 bar", "solid La₂Ti₂O₇ from the Materials Project"]}, "opposite_growth": {"chemical_potentials_from_elements_at_0_K_eV": {"Si": -0.8}, "in_equilibrium_with": ["solid La₂Si₂O₇ from the Materials Project", "solid La₂Ti₂O₇ from the Materials Project", "solid La₄Ti₉Si₄O₃₀ from the Materials Project"], "adds_to_formation_energy_eV": 6.3}, "unpaired_electrons": {"+4": 2, "+3": 1, "+2": 0, "+1": 1, "0": 2, "-1": 1, "-2": 0, "-4": null}, "capture_of_a_carrier": {"charge_before": 0, "captures": "electron", "zero_phonon_line_eV": 2.31, "relaxation_energy_eV": null, "mean_phonon_energy_meV": null, "huang_rhys_factor": null, "classical_barrier_to_nonradiative_capture_eV": null, "emission_peak_if_radiative_eV": null, "emission_width_at_300_K_eV": null}}, "ground_state": {"method": "r²SCAN", "program": "our DFT code", "energy_above_hull_meV_per_atom": 0, "magnetic_order": "none"}, "notes_on_the_results": {"notes": ["Aligned by the mean electrostatic potential, HSE06's valence-band top lies 0.67 eV below r²SCAN's, and its conduction-band bottom 0.51 eV above r²SCAN's, whose gap is 3.07 eV with the supercell's settings. Unless it is said below, a deep level stays put while those edges move, so its depth changes by that edge's shift.", "At a charge of −4, one O atom nearby moves 1.1 Å, and then has 1 La at 2.12 Å. At a charge of −1, with one unpaired electron and 96% of the atoms' spin on two O, one O atom nearby moves 1.2 Å, and then has 1 O at 1.33 Å. At a charge of 0, with two unpaired electrons and 88% of the atoms' spin on two O, one O atom nearby moves 1.2 Å, and then has 1 O at 1.23 Å. At a charge of +1, with one unpaired electron and 75% of the atoms' spin on two O, one O atom nearby moves 1.8 Å, into the empty site, and then has 2 O at 1.33 to 1.39 Å. At a charge of +2, one O atom nearby moves 1.4 Å, into the empty site, and then has 2 O at 1.44 Å, while one other O atom moves 1.1 Å towards the site, and 4 atoms have between them formed 3 O–O bonds of 1.44 Å.", "At a charge of −2 it or the atoms near it can rearrange, but the best such structure that was found seems to miss being stable by 0.23 eV (which isn't settled) where it comes nearest: its 4 nearest O (at first 1.59 to 1.65 Å away) move by 0.1 to 0.7 Å outwards, and two O have formed a bond of 1.51 Å.", "Where a closed shell's last filled and first empty orbitals lay close in energy and were at least partly localised, our DFT code relaxed it in r²SCAN both without spin and as a triplet. For the charge of +4, where they lay 0.12 eV apart, the triplet was then relaxed in VASP too, and there it lies 0.29 eV lower than the closed shell, and so takes its place. No state with opposed spins and no net moment was sought.", "At a charge of 0 the defect can capture an electron from the conduction-band bottom, which frees 2.31 eV. The energy that the atoms then give to phonons is uncertain, since before they move the captured carrier may lie partly in a band, so it isn't given, and nor is what follows from it. Any error in HSE06's gap passes into these energies. The electron is taken from its band's edge, though by this method it first traps itself in this crystal, by 0.62 eV, which would lower the zero-phonon line by as much.", "This method gives each carrier all of its band edge's move from r²SCAN to HSE06, or none of it, though a carrier may really take a part. Carriers that several atoms near the defect share are given none, which may leave the calculated state too low at a charge of +4, +3, +1 and 0. So the energy at a charge of +4 turns on that, and isn't settled. That leaves the list of stable charges and the level (+4/+3) unsettled.", "The closed shell at a charge of −2 came out unstable beside a stable open one, from whose structure it wasn't started. So a lower form or spin of it may have been missed, and its energy and levels aren't settled. That charge may be the lowest in mid-gap, so the energy there isn't settled. With the Fermi level at the conduction-band bottom, Ti on Si's site and a distant vacancy of Ti together seem to cost less, so there this vacancy may turn into such a pair.", "These numbers aren't settled, and are only for information. With the Fermi level at the valence-band top, the formation energy came out at −0.16 eV at a charge of +4 and 9.03 eV at −2. Counted from the valence-band top, the runs put the level (+4/+3) at 0.46 eV and the level (−1/−4) at 2.61 eV. In mid-gap the formation energy came out at 4.06 eV.", "O₂ is taken as no richer than at 1000 K and 1 bar, and all else is at 0 K. With the Fermi level near enough to the conduction-band bottom its energy is below zero, so it would form until it had pushed the Fermi level back.", "By this method, the last hole at a charge of +4 is bound hardly more deeply, if at all, than one that traps itself in the perfect crystal, which gains 0.75 eV with its self-interaction avoided. So it may belong or pass to the host, and that charge may not be stable. Its structure at a charge of +4 and +3 isn't described here, and may differ by bonds that are broken or made. Each charge's spin was chosen at a k-point that splits degenerate levels, and in PBEsol unless another came close there or a triplet was run as above, so a higher one may be the true one. Only the nearest neighbours are listed, so longer bonds may be left out. In such a compound of Ti, HSE06's gap may be too wide as well as too narrow, and the levels' depths err with it. The edges' error also passes into the formation energies of charged states, and of those with a shallow or localised carrier.", "Separate calculations, on this crystal or similar ones, suggest that, at a charge of −4, the vacancy may have a lower structure than this search found, in which an atom of another element has left its own site for the empty one. So the values that this is estimated to change most aren't given, and others may be off by some tenths of an eV. The other values and notes are for the structures that were found, which may persist behind a barrier that wasn't calculated."], "on_the_method": {"known_error": "This sort of defect wasn't checked systematically, but donors' levels deeper than 0.1 eV were 0.4 eV from measured ones on average, and anion vacancies' 0.6 eV; formation energies were 0.5 eV off for Schottky and Frenkel pairs, nearly all in halides, and a like calculation of neutral oxygen vacancies was 0.8 eV off."}}, "run_times": {"this_property": ["Our DFT code, r²SCAN single point (28 atoms, 36 k-points): 7 s on 16 vCPUs (AMD EPYC).", "Our DFT code, HSE06 single point with band energies (28 atoms, 16 k-points, bands at 2 k-points): 2.2 min on 16 vCPUs (AMD EPYC).", "Our DFT code, r²SCAN single point with band energies (28 atoms, 60 k-points, bands at 4 k-points): 20 s on 4 vCPUs (AMD EPYC 9R45).", "Our DFT code, r²SCAN DFPT Γ-point phonons, permittivity and Born charges with their ground state (28 atoms, 36 k-points, further k-points of its own for the field's response): 93 s on 16 vCPUs (AMD EPYC).", "pydefect, finite-size charge corrections, 65 runs: 2 to 4 s each on 4 vCPUs, summing to 2.4 min.", "Our DFT code, r²SCAN relaxation of a supercell's atoms, to compare its spins, 2 runs (83 atoms, 1 k-point): 3.1 min (4 steps) and 8.6 min (spin-polarised, 7 steps) on 4 vCPUs (Intel Xeon).", "Its runs, timed or not, include those on the perfect crystal, and any on an element, but not those behind its hull of competing phases."]}}